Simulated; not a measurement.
{"formula": "Sc4PdAg2Ga", "space_group": "R-3m", "property": "relaxed structure and formation energy", "method": {"name": "r²SCAN", "program": "dft", "known_error": "On alloys and other crystals with few anions or none in our tests, it missed measured formation enthalpies by 0.05 eV per atom and volumes by 1.5% on average. Its competing phases and elements may have used any of our builds. Put on one zero, their energies agreed within 0.13 meV per atom in nine of ten, but about one magnetic run in fifty ended in another state."}, "notes": ["A learned potential took the relaxation's first steps, and DFT finished it. No distortion of lower symmetry was looked for, except any that an order of spins or orbitals brings, so the crystal may be unstable against one.", "The hull is built from a list of measured and predicted phases of these elements, in the same method. Most of those were relaxed by a learned potential and then loosely by DFT, which in a few left the potential's cell as it was.", "In our tests the cohesive energies of 22 transition metals missed by 0.4 eV per atom on average, and a compound carries its elements' errors in proportion.", "The states at the Fermi level are averaged over about 0.1 eV.", "A label such as Sc1 counts that element's sites, in the structure's order.", "The formation energy is relative to hcp Sc (ferromagnetic in r²SCAN, unlike the real metal; the moments lower that metal by about 40 meV per Sc atom), fcc Pd (ferromagnetic in r²SCAN, unlike the real metal; the moments lower that metal by about 10 meV per Pd atom), fcc Ag and α-Ga.", "Our list of phases has no other structure of this formula, so none was compared."], "values": {"formation_energy_eV_per_atom": -0.535, "energy_above_hull_meV_per_atom": 14, "cohesive_energy_eV_per_atom": 4.13, "band_gap_eV": 0.0, "states_at_fermi_level_per_eV_per_atom": 0.74, "unenhanced_sommerfeld_coefficient_mJ_per_K2_per_mol_of_atoms": 1.74, "density_g_per_cm3": 6.21, "volume_Å3_per_atom": 19.11, "magnetic_order": "none", "dimensions_of_bonding": 3, "is_polar": false, "nearest_neighbours_Å": {"Sc–Pd": 2.87, "Sc–Ag": 2.89, "Sc–Ga": 2.93}, "neighbours": {"Sc1": "1 Pd at 2.87 Å, 4 Ag (3 at 2.89 and 1 at 2.91 Å), 3 Ga at 2.93 Å and 6 Sc (3 at 3.37 and 3 at 3.42 Å)", "Sc2": "3 Pd at 2.90 Å, 4 Ag (1 at 2.93 and 3 at 2.95 Å), 1 Ga at 2.96 Å and 6 Sc (3 at 3.32 and 3 at 3.37 Å)", "Pd": "8 Sc (2 at 2.87 and 6 at 2.90 Å) and 6 Ag at 3.40 Å", "Ag": "8 Sc at 2.89 to 2.95 Å, 3 Ga at 3.34 Å and 3 Pd at 3.40 Å", "Ga": "8 Sc (6 at 2.93 and 2 at 2.96 Å) and 6 Ag at 3.34 Å"}, "lowest_mixture_of_other_formulas": [{"formula": "Sc3Pd2Ag", "space_group": "P4/mmm", "share_of_atoms": 0.375, "formation_energy_eV_per_atom": -0.695, "structure_is_by_analogy": true}, {"formula": "Sc3Ga2", "space_group": "I4/mcm", "share_of_atoms": 0.312, "formation_energy_eV_per_atom": -0.643, "structure_is_from": "the Materials Project"}, {"formula": "ScAg2", "space_group": "I4/mmm", "share_of_atoms": 0.188, "formation_energy_eV_per_atom": -0.292, "structure_is_from": "the Materials Project"}, {"formula": "ScAg", "space_group": "Pm-3m", "share_of_atoms": 0.125, "formation_energy_eV_per_atom": -0.266, "structure_is_from": "the Materials Project"}], "energy_above_that_mixture_meV_per_atom": 14}, "structure": {"cell": {"a": 4.763, "c": 23.342}, "sites": [["Sc", "6c", 0, 0, 0.1231], ["Sc", "6c", 0, 0, 0.3733], ["Pd", "3a", 0, 0, 0], ["Ag", "6c", 0, 0, 0.2479], ["Ga", "3b", 0, 0, 0.5]], "relaxed_in": "r²SCAN", "before_relaxation": {"source": "a calculated one from the Alexandria database", "space_group": "R-3m", "cell": {"a": 4.788, "c": 23.473}, "sites": [["Sc", "6c", 0, 0, 0.1229], ["Sc", "6c", 0, 0, 0.3733], ["Pd", "3a", 0, 0, 0], ["Ag", "6c", 0, 0, 0.2474], ["Ga", "3b", 0, 0, 0.5]]}}, "notes_on_the_results": {"notes": ["No lower state came from starting with parallel or opposed spins."]}, "run_times": {"relaxation_and_ground_state": ["The learned potential PET-MAD, first guess at the structure, which DFT may not use (8 atoms): 12 s on 4 vCPUs (AMD EPYC).", "r²SCAN single point, 16 runs: from 9 s (8 atoms, 64 k-points, spin-polarised) to 26 s (16 atoms, 121 k-points, spin-polarised, light settings) on 4 vCPUs (AMD EPYC), summing to 4.4 min.", "r²SCAN relaxation (8 atoms, 256 k-points, 4 steps): 18 s on 4 vCPUs (AMD EPYC).", "r²SCAN single point with band energies (8 atoms, 256 k-points, bands at 154 k-points): 22 s on 4 vCPUs (AMD EPYC).", "Together these used 21 vCPU-minutes."]}}